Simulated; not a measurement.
{"formula": "Y2CoOs3", "space_group": "R-3m", "property": "magnetocrystalline anisotropy and orbital moments", "method": {"name": "r²SCAN with spin–orbit coupling, in the projected form, by second variation, summed by tetrahedra", "program": "dft", "known_error": "On 20 ferromagnetic metals in our tests, given their measured structures and orders, it had the measured easy direction for 16 and the anisotropy constant within a factor of two for 10, but another order can reverse its sign. r²SCAN has no unique form for spins that can tilt. On 60 random magnets with small cells, in the DFT code but with smearing, older PAW data and coarser k-meshes, the spin–orbit part in its multicollinear form, which we trust less, differed from the projected form's by a median of 21%, and had the other sign for 6. In the projected form, second variation came within 10% of self-consistent runs for 56 of the 58 of those that had both."}, "notes": ["With so heavy an element, second variation can be a third off a self-consistent result.", "The anisotropy is for 0 K, and includes the dipolar energy. We haven't tested the orbital moments against measurements.", "The remaining notes are on the crystal's structure and ground state.", "r²SCAN puts the magnetic metals Cr, Fe and Co too low in energy beside many of their compounds, so one that has been made can seem unstable, most of all where that element is among its competing phases.", "r²SCAN can give a metal moments that are too large, or that the real one lacks, and can choose the wrong order."], "structure": {"cell": {"a": 5.266, "c": 12.99}, "sites": [["Y", "6c", 0, 0, 0.3759], ["Co", "3a", 0, 0, 0], ["Os", "9d", 0.5, 0, 0.5]], "relaxed_in": "r²SCAN", "starting_structure": "a calculated one from the Alexandria database"}, "values": {"anisotropy_constant_MJ_per_m3": 1.62, "anisotropy_energy_meV_per_magnetic_atom": 1.0, "easy_axis": "c", "direction_is_clear_of_the_k_point_error": true, "spin_magnetisation_T": 0.12, "orbital_moments_μB": {"spins along c": {"Y": -0.017, "Co": 0.115}, "spins along a": {"Y": -0.007, "Co": 0.12}}}, "ground_state": {"method": "r²SCAN", "program": "dft", "energy_above_hull_meV_per_atom": 13, "magnetic_order": "ferromagnetic"}, "notes_on_the_results": {"notes": ["Spin–orbit coupling is added to the collinear state by second variation. In r²SCAN the spin moments within atomic spheres are Y −0.07, Co 1.50 μB.", "The easy axis is c. Spins at right angles to it, along a, cost 1.05 meV per magnetic atom more, so K = 1.62 MJ/m³, to within about 0.10 from the k-points and how they are summed.", "In meV per magnetic atom, the energy along a less that along c is made of +0.98 from spin–orbit coupling in second variation with smearing, +0.07 from removing the smearing and +0.00 from the dipolar fields between the atoms (without a sample's shape). Half the change in each element's spin–orbit energy is Y +0.13, Co −0.43, Os +1.22. That splits what two elements cause together equally between them, and would add up to the first part if second order were exact.", "Orbital moments are means over a site's atoms, projected on orthogonalised (Löwdin) atomic orbitals, in second variation, and positive where parallel to the atom's spin.", "The anisotropy field 2|K|/M would be 33.3 T and the hardness 11.67, but no field, magnetic hardness or energy product is given as a value where μ₀M is under 0.2 T.", "The dipolar part is summed over the spin density of the run without spin–orbit coupling. It leaves out each atom's field on itself, taking an atom to be all the points that lie nearest to it.", "In its projected form, r²SCAN sees the spin density only along the direction that is being tested, so a tilt of the spins away from that direction has no exchange field.", "The finest k-mesh has 9,261 points. The directions' energies are summed on it by tetrahedra, which have no smearing but converge more slowly with the k-mesh. The density, the spin and orbital moments and the elements' shares have a Gaussian smearing of 0.1 eV. The PAW data and the cutoff, of 594 eV, are the defaults of the DFT code."]}, "run_times": {"this_property": ["r²SCAN single point (6 atoms, 7×7×7 k-mesh, spin-polarised): 9 s on 4 vCPUs (AMD EPYC).", "NumPy and SciPy, dipolar sum over the spin density: 2 s on 4 vCPUs (AMD EPYC).", "r²SCAN single point with force-theorem magnetic anisotropy, continued from the converged state, 2 runs (6 atoms, 7×7×7 k-mesh, spin-polarised): 89 s (14×14×14 k-mesh for the non-self-consistent bands) and 3.1 min (21×21×21 k-mesh for the non-self-consistent bands) on 4 vCPUs (AMD EPYC).", "Together these used 19 vCPU-minutes."]}}